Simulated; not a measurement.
{"formula": "MgMn2(BO3)2", "space_group": "R3", "property": "band gap and magnetic moments under pressure", "method": {"name": "r²SCAN+U (U = 1.7 eV on Mn), from cells of slightly less and more volume with the shape and atoms relaxed, at 0 K", "program": "dft", "known_error": "In our tests of r²SCAN on nine mostly stiff crystals without moments, the gap's dE/d ln V was on average 1.0 eV from the measured one and its dE/dP 7 meV per GPa, though a soft crystal's error per GPa can be many times that, and those tests say nothing of a magnet's slopes."}, "notes": ["The remaining notes are on the crystal's structure and ground state.", "In our tests on oxides of divalent Mn or Ni, the gap in r²SCAN with a U was mostly too narrow, by up to 1.8 eV.", "r²SCAN+U can choose the wrong magnetic order, or give one to a crystal that really has none."], "caution": "Some of these results are doubtful; see the notes after them.", "values": {"gap_slope_with_pressure_meV_per_GPa": -4.3, "gap_slope_with_log_volume_eV": 0.55, "least_direct_gap_slope_with_log_volume_eV": -0.27, "log_moment_slope_with_log_volume": 0.1, "hydrostatic_bulk_modulus_GPa": 128}, "structure": {"cell": {"a": 4.849, "c": 16.235}, "sites": [["Mg", "3a", 0, 0, 0], ["Mn", "3a", 0, 0, 0.1891], ["Mn", "3a", 0, 0, 0.3767], ["B", "3a", 0, 0, 0.6059], ["B", "3a", 0, 0, 0.766], ["O", "9b", 0.0288, 0.6236, 0.4301], ["O", "9b", 0.0553, 0.373, 0.2746]], "relaxed_in": "r²SCAN+U (U = 1.7 eV on Mn)", "starting_structure": "a calculated one from the Materials Project"}, "ground_state": {"method": "r²SCAN+U", "program": "dft", "energy_above_hull_meV_per_atom": 37, "band_gap_eV": 3.46, "magnetic_order": "ferrimagnetic"}, "notes_on_the_results": {"notes": ["With 2% less and more volume (steps of 0.02 in ln V), and the shape and atoms relaxed, in the same magnetic order, the pressure changes by +2.68 and −2.45 GPa, which is a bulk modulus of 128 GPa. Each 1% of volume changes a by 0.23% and c by 0.54%.", "The r²SCAN+U gap changes by −10 meV when squeezed and by +12 meV when stretched, so dE/d ln V is 0.55 eV and dE/dP is −4.3 meV per GPa.", "The least direct gap changes by +5 meV when squeezed and by −6 meV when stretched, so its dE/d ln V is −0.27 eV and its dE/dP is 2.1 meV per GPa.", "The integral of the spin density's size, which is 0.88 μB per atom, changes by −0.20% when squeezed and by +0.19% when stretched, so d ln m/d ln V is 0.10.", "A slope of under 1 eV in the volume is within the method's error, so even its sign is unsure.", "The remaining notes are on the crystal's structure and ground state.", "The crystal's relaxation moved far from the starting structure.", "The crystal's relaxation began in space group P1 with 11 atoms in the primitive cell, and ended within 0.03 Å of the higher symmetry of space group R3."]}, "run_times": {"this_property": ["r²SCAN+U relaxation in a fixed cell, 9 runs (11 atoms, 360 k-points, spin-polarised): from 47 s to 95 s (both of those: 5 steps) on 16 vCPUs, summing to 9.8 min.", "r²SCAN+U single point with band energies, 3 runs (11 atoms, 360 k-points, bands at 132 k-points, spin-polarised): 30 to 37 s each on 16 vCPUs (Intel Xeon), summing to 1.7 min.", "Together these used 3.0 vCPU-hours."]}}